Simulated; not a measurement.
{"formula": "SrZnSbBr", "space_group": "R-3m", "property": "Mössbauer parameters", "of": {"nucleus": "121Sb"}, "method": {"name": "r²SCAN+rVV10", "program": "dft", "known_error": "In our tests its isomer shifts missed 16 measured ones by 0.5 mm/s on average, and its quadrupole couplings missed 83 measured ones of various elements, three of them Sb's, by 10% in the median."}, "notes": ["The parameters are for atoms at rest. Velocities are for the γ ray of 37.13 keV. The coupling is eQVzz, for the ground level's tabulated quadrupole moment Q of −543 mb (Stone, IAEA, INDC(NDS)-0833, 2021).", "The isomer shift is against InSb, from the density at the nucleus by a straight line that is fitted to the measured shifts of 16 sites. In our tests that line put InSb itself at +0.47 mm/s, and not at zero. How well it ranks similar crystals hasn't been tested.", "Spin–orbit coupling is left out, which can move the gradients at and beside Sb. In our tests it moved some heavy elements' by next to nothing, and Bi's in Bi₂Se₃ by over half.", "The remaining notes are on the crystal's structure and ground state.", "The ground state's two gaps alone don't show whether spin–orbit coupling has inverted the bands.", "With spin–orbit coupling a gap in r²SCAN+rVV10 is usually too narrow, unless the bands are inverted, so it needn't be nearer the real one than the gap without."], "caution": "The crystal's structure or ground state is in some doubt; see the notes after the results.", "structure": {"cell": {"a": 4.502, "c": 41.203}, "sites": [["Sr", "6c", 0, 0, 0.0936], ["Zn", "6c", 0, 0, 0.3086], ["Sb", "6c", 0, 0, 0.3761], ["Br", "6c", 0, 0, 0.2018]], "relaxed_in": "r²SCAN+rVV10", "starting_structure": "a calculated one from the Alexandria database"}, "values": {"sites": {"Sb": {"isomer_shift_mm_per_s": 1.4, "quadrupole_coupling_mm_per_s": 2.95, "Vzz_1e21_V_per_m2": -6.72, "asymmetry": 0, "Vzz_axis": "along c (towards a neighbouring Zn)"}}}, "ground_state": {"method": "r²SCAN+rVV10", "program": "dft", "energy_above_hull_meV_per_atom": 28, "magnetic_order": "none"}, "notes_on_the_results": {"notes": ["By Löwdin's projections, Sb's valence shell holds 1.65 s and 4.44 p electrons, of which the p orbital along the axis of Vzz holds 1.53 electrons, and the two across it 1.45 each on average. These counts move charge from anions to cations, so they compare only between sites with like neighbours, and to about 0.03 electron. In our tests an imbalance of under 0.2 electron followed the gradient poorly. In a few test crystals an s electron was worth about −19 mm/s of shift, and a p electron +1.", "The remaining notes are on the crystal's structure and ground state.", "In r²SCAN+rVV10, a gap as narrow as this crystal's is often half the real one, or less."]}, "run_times": {"this_property": ["r²SCAN+rVV10 single point with electric field gradients (8 atoms, 169 k-points): 24 s on 4 vCPUs (Intel Xeon).", "r²SCAN+rVV10 single point (8 atoms, 169 k-points): 29 s on 4 vCPUs (Intel Xeon).", "Together these used 3.5 vCPU-minutes."]}}